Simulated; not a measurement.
{"formula": "Li3Pb2Cl7", "space_group": "Cmc2_1", "property": "orbital make-up of the electronic states", "method": {"name": "r²SCAN+rVV10, with Löwdin's projections of the states", "program": "our DFT code", "known_error": "In our tests on 61 crystals, our DFT code and VASP agreed within 0.05 eV on a centre and 1 point on a share nine times in ten, but another choice of orbitals often changes a share by 10 to 60% of itself, and typically moves a centre by 0.1 eV, or by 0.3 for an early metal's d and 0.7 for a metal's p."}, "notes": ["Our DFT code projects the states on free atoms' orbitals, made orthogonal by Löwdin's method, and our own script averages over energy, so counts and shares are approximate.", "A shell's centre is the mean energy of the middle 80% of its filled states, over all its element's atoms, and its marks are the means around their 10% and 90% points. Its count includes its share of the bonds, so a formally empty shell has one too.", "Energies are from the valence-band top, and states are counted down to −17 eV. A shell may have gaps between its marks, so its centre is a mean and needn't be a level. Weight in a distant band can pull a mark far out, and the centre too.", "The shares of the highest filled and the lowest empty state are means over any states that are degenerate with them. Those within 0.3 eV can differ, since a flatter band nearby can outweigh that state.", "The rest of the states lies in shells that aren't named, such as most elements' outer s, or in no orbital, as between the atoms. Most metals' empty p shells aren't projected on, so their neighbours' counts and shares take in part of that weight.", "These states are calculated without spin–orbit coupling, which would split Pb 6p.", "The remaining notes are on the crystal's structure and ground state.", "Without spin–orbit coupling, the gap in r²SCAN+rVV10 of a halide of Tl or Pb is typically about 10% too narrow.", "With spin–orbit coupling a gap in r²SCAN+rVV10 is usually too narrow, so it needn't be nearer the real one than the gap without."], "caution": "The crystal's structure or ground state is in some doubt; see the notes after the results.", "values": {"filled_shells": {"Pb 6s": {"electrons_per_atom": 2.0, "centre_eV": -5.82, "lower_mark_eV": -7.6, "upper_mark_eV": -0.4}, "Pb 6p": {"electrons_per_atom": 1.3, "centre_eV": null, "lower_mark_eV": null, "upper_mark_eV": -1.5}, "Cl 3p": {"electrons_per_atom": 5.6, "centre_eV": -1.83, "lower_mark_eV": -3.1, "upper_mark_eV": -0.7}}, "shares_within_0.3_eV_of_the_valence_band_top_percent": {"Cl 3p": 78, "Pb 6s": 18, "Pb 6p": 2, "the rest": 1}, "shares_within_0.3_eV_of_the_conduction_band_bottom_percent": {"Pb 6p": 72, "Cl 3p": 12, "Pb 6s": 1, "the rest": 14}, "shares_of_the_highest_filled_state_percent": {"Cl 3p": 74, "Pb 6s": 23, "Pb 6p": 2, "the rest": 1}, "shares_of_the_lowest_empty_state_percent": {"Pb 6p": 74, "Cl 3p": 12, "Pb 6s": 1, "the rest": 12}}, "structure": {"cell": {"a": 24.226, "b": 6.877, "c": 6.936}, "sites": [["Li", "4a", 0, 0.2332, 0], ["Li", "8b", 0.2126, 0.3124, 0.0057], ["Pb", "8b", 0.1003, 0.2149, 0.4603], ["Cl", "4a", 0, 0.0482, 0.715], ["Cl", "8b", 0.0769, 0.4044, 0.0984], ["Cl", "8b", 0.1574, 0.1105, 0.7942], ["Cl", "8b", 0.2056, 0.3661, 0.3675]], "relaxed_in": "r²SCAN+rVV10", "starting_structure": "a calculated one from the Alexandria database"}, "ground_state": {"method": "r²SCAN+rVV10", "program": "our DFT code", "energy_above_hull_meV_per_atom": 69, "magnetic_order": "none"}, "notes_on_the_results": {"notes": ["Part of Pb 6p lies far down, among the s bands, which pull its lower mark down to −14.1 eV, and can pull its centre too, which comes out at −4.26 eV, so neither is given as a value.", "The remaining notes are on the crystal's structure and ground state.", "The crystal's relaxation moved far from the starting structure."]}, "run_times": {"this_property": ["Our DFT code, r²SCAN+rVV10 single point with density of states (24 atoms, 4×4×4 k-mesh, 648-point k-mesh for the density of states): 2.6 min on 16 vCPUs (Intel Xeon)."]}}